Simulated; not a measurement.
{"material": "amorphous SiO₂/largely crystalline HfO₂ with an oxide layer of 75% Sc and 25% Bi", "family": "dipole layers between amorphous silica and largely crystalline hafnia", "design": {"dopant": "Bi", "codopant": "Sc", "share": 75}, "added_cations_1e14_per_cm2": {"Bi": 1.81, "Sc": 5.44}, "method": "Learned potentials made this structure. NEP89 quenched the two films, and PET-MAD relaxed them, and then, with every mass set to 25 u, melted the middle of the stack at 5000 K, held it at 3200 K for 4.5 ps, cooled it to 1400 K in 9 ps and then to 100 K, and relaxed it. r²SCAN at 500 eV (PAW, Γ point, dipole correction) then relaxed it for up to 12 steps, towards 0.12 eV/Å. Atoms tagged 0 stayed where the potentials put them, and those tagged 2 moved as one body. The undoped stacks' and crystalline oxides' values were calculated beforehand in the DFT code, with the same PAW files. A threshold shift is the vacuum step of a blank, which is the same stack with a layer of HfO₂, less this stack's.", "check_against_measurements": "This method missed its check: for six elements, differences between mean shifts were 0.32 V off, where 0.25 was allowed and predicting no change gives 0.44. That supports a large change's direction, and not its size. The other quantities are unchecked. No measured shift was compared for Bi. Measured with Sc alone, in other stacks: −0.05 V for a whole film of its oxide, with fixed charge taken out (Adachi et al., ECS Transactions 11(4), 157, 2007).", "limits": "There is no silicon channel, gate metal or fixed charge, and the layer was put at the interface by hand. The potentials have no explicit long-range electrostatics. PET-MAD's energies favour large dipoles more than r²SCAN's do, so it probably exaggerates differences between layers. The slab's free faces can set its gap. The melt's height is fixed by an assumed volume for each oxide, which the added thickness mostly repeats.", "note": "This is one small glass. Its step scatters from glass to glass by 0.6 to 1.2 V, depending on the layer, so only the mean of many is a prediction. A state's shares are as the DFT code divides it among the atoms, and another division would give other shares.", "zero_of_the_shifts": "The blank only adds HfO₂ to HfO₂, which should shift nothing, yet its vacuum step lies 0.26 ± 0.05 V from that of the stack with no layer, for an unknown cause. So the zero of these shifts is unsure by about that much, and those from the blank were mostly more negative than the measured ones.", "threshold_shift_of_all_cells_V": {"mean": -0.292, "standard_error": 0.066, "cells": 126, "mean_from_the_stack_with_no_layer": -0.022}, "r2SCAN": {"vacuum_step_hafnia_less_silica_eV": -1.518, "slab_gap_eV": 2.93, "highest_filled_state_shares": {"O": 0.94, "Si": 0.0, "Hf": 0.05, "Sc": 0.0, "Bi": 0.0}, "lowest_empty_state_shares": {"O": 0.39, "Si": 0.0, "Hf": 0.04, "Sc": 0.02, "Bi": 0.55}, "threshold_shift_V": 0.52, "largest_force_left_eV_per_angstrom": 0.093, "dopants": {"Bi": {"effective_coordination_number": 3.11, "oxygen_bond_angstrom": 2.17, "share_of_its_oxygens_on_Si": 0.2, "share_of_its_oxygens_on_Hf": 0.8}, "Sc": {"effective_coordination_number": 4.96, "oxygen_bond_angstrom": 2.051, "share_of_its_oxygens_on_Si": 0.37, "share_of_its_oxygens_on_Hf": 0.63}}, "Si_O_Si_bridges": 42, "oxygens_on_one_Si": 12, "O_O_bonds": 0}, "structure_from_the_learned_potentials": {"cell_angstrom": [10.5, 10.5, 29.0], "elements": "O O Si Si Si Si O Si O O O Si O O O O O O O O Si Si Si Si O O O O O O O Si O O O O O O Si O Si O O O Si Si Si Si O O Si Si Si O O O Si O O O O O O Si Si Si O O O O O O Hf O O O Hf O Hf O O Hf Hf O Hf O O O O Hf O Hf Hf O O O O O O O O O O O O O O O O Hf O O Hf Hf O Hf O O O O Hf Hf Hf O Hf Hf Hf Hf O O O O O O Hf O O O O Hf Hf O O Hf Sc Sc Bi Sc O O O O Sc O Bi O Sc O O O O O Sc O", "tags": "01000011111001110101001001000010001001101101101111101111101100010011000011211122222122212221112211222121211111121222211212121221121122211211212111111111111111111111", "positions_angstrom": [[1.488, 1.186, 6.925], [3.711, 1.572, 9.73], [5.208, 3.607, 6.269], [2.001, 6.512, 8.49], [0.108, 1.765, 7.619], [2.524, 10.424, 6.699], [0.5, 3.7, 11.253], [8.618, 1.84, 12.812], [3.391, 3.404, 11.548], [4.012, 0.962, 12.307], [7.382, 2.815, 12.412], [10.142, 4.735, 7.919], [2.964, 9.984, 8.218], [10.16, 8.772, 9.936], [4.362, 9.68, 10.43], [9.531, 2.384, 14.044], [0.076, 7.246, 5.125], [7.733, 7.903, 14.213], [6.92, 10.474, 6.137], [5.369, 9.276, 12.941], [5.449, 0.636, 6.471], [6.545, 5.991, 6.41], [4.126, 4.86, 11.503], [3.738, 6.014, 6.134], [5.057, 3.62, 7.885], [6.586, 3.828, 9.992], [7.717, 6.801, 5.655], [5.443, 2.107, 5.792], [2.614, 6.814, 5.301], [1.752, 9.341, 5.767], [1.986, 7.304, 9.898], [5.653, 4.68, 8.948], [9.348, 0.839, 7.11], [1.266, 7.563, 7.494], [7.776, 9.261, 10.99], [9.539, 5.99, 7.099], [3.376, 6.123, 7.719], [2.848, 9.185, 12.799], [8.842, 5.756, 10.224], [9.103, 8.836, 6.24], [4.16, 9.837, 12.081], [0.212, 1.829, 9.221], [10.342, 3.314, 7.139], [9.481, 1.54, 11.485], [6.898, 4.104, 11.574], [9.23, 7.217, 6.054], [3.179, 1.856, 11.233], [5.825, 5.274, 17.359], [4.504, 5.277, 9.951], [9.087, 4.575, 9.146], [0.318, 2.176, 10.814], [4.172, 0.146, 9.096], [1.44, 8.668, 13.434], [8.068, 5.231, 11.537], [8.217, 7.093, 9.573], [0.898, 7.672, 12.238], [0.59, 7.674, 10.655], [7.96, 9.428, 8.334], [1.641, 1.38, 11.344], [8.115, 0.468, 13.548], [6.523, 4.466, 5.843], [3.907, 4.44, 5.706], [3.986, 0.092, 5.952], [8.487, 8.708, 9.702], [1.427, 7.761, 5.877], [8.323, 10.082, 6.908], [5.564, 4.698, 12.268], [3.064, 5.813, 12.186], [5.176, 6.732, 5.944], [1.083, 5.178, 8.53], [6.45, 5.825, 8.061], [5.37, 0.556, 8.091], [7.283, 1.899, 19.807], [2.732, 9.861, 16.211], [7.545, 4.336, 22.052], [0.342, 9.792, 13.618], [5.759, 9.738, 18.283], [0.723, 5.999, 17.966], [7.545, 8.117, 23.431], [0.55, 6.87, 21.85], [4.045, 4.342, 22.062], [5.796, 5.452, 22.336], [4.043, 8.12, 23.437], [6.899, 0.962, 18.056], [5.795, 0.208, 22.344], [0.545, 4.341, 22.062], [9.295, 1.571, 23.824], [9.294, 0.797, 19.96], [2.294, 1.576, 23.831], [4.045, 2.872, 23.455], [5.795, 1.573, 23.822], [0.582, 7.258, 19.724], [7.494, 7.204, 19.77], [5.787, 5.908, 20.343], [2.295, 9.268, 23.868], [2.295, 4.02, 23.875], [0.758, 4.85, 14.117], [8.184, 3.239, 18.662], [9.291, 4.016, 23.873], [0.548, 9.595, 22.052], [4.037, 1.623, 21.868], [0.646, 8.558, 17.994], [2.294, 6.826, 23.815], [7.187, 5.781, 18.274], [7.544, 1.618, 21.866], [9.286, 5.801, 20.051], [2.58, 2.892, 19.44], [5.889, 6.512, 16.264], [5.751, 8.307, 19.765], [9.245, 4.919, 18.138], [9.308, 3.802, 16.416], [4.033, 6.871, 21.851], [7.574, 7.775, 16.101], [0.547, 8.118, 23.436], [5.797, 9.264, 23.863], [2.295, 0.214, 22.349], [7.545, 9.591, 22.045], [5.783, 0.371, 20.24], [4.066, 0.564, 18.154], [4.043, 9.595, 22.052], [9.5, 9.912, 18.096], [0.545, 2.871, 23.456], [4.146, 1.728, 19.825], [9.296, 6.821, 23.804], [0.688, 1.791, 19.715], [9.295, 5.452, 22.336], [2.295, 5.458, 22.34], [4.13, 6.944, 19.698], [2.367, 8.209, 19.899], [5.798, 4.018, 23.874], [9.374, 8.371, 19.821], [2.312, 0.482, 20.253], [5.793, 6.824, 23.802], [0.547, 1.623, 21.869], [7.545, 2.869, 23.452], [2.344, 5.673, 20.11], [7.626, 8.722, 18.094], [9.294, 9.261, 23.861], [0.293, 3.62, 18.884], [0.37, 3.391, 15.282], [9.296, 0.208, 22.345], [4.295, 5.429, 18.107], [7.543, 6.864, 21.848], [2.147, 4.491, 18.357], [2.392, 9.686, 18.462], [9.838, 0.311, 14.918], [4.134, 8.194, 15.727], [0.28, 7.458, 16.304], [2.042, 3.575, 16.562], [9.078, 0.94, 16.721], [1.567, 7.749, 14.775], [9.451, 9.018, 16.132], [1.162, 5.254, 12.276], [10.306, 6.232, 10.76], [3.087, 1.368, 15.858], [9.056, 6.465, 16.644], [7.729, 2.475, 16.847], [5.635, 2.979, 19.845], [6.145, 3.824, 16.759], [1.148, 1.48, 15.181], [0.787, 0.562, 18.187], [5.906, 9.282, 16.239], [7.308, 9.238, 12.869], [4.027, 8.286, 17.928]]}, "structure_after_r2SCAN": {"cell_angstrom": [10.5, 10.5, 29.0], "elements": "O O Si Si Si Si O Si O O O Si O O O O O O O O Si Si Si Si O O O O O O O Si O O O O O O Si O Si O O O Si Si Si Si O O Si Si Si O O O Si O O O O O O Si Si Si O O O O O O Hf O O O Hf O Hf O O Hf Hf O Hf O O O O Hf O Hf Hf O O O O O O O O O O O O O O O O Hf O O Hf Hf O Hf O O O O Hf Hf Hf O Hf Hf Hf Hf O O O O O O Hf O O O O Hf Hf O O Hf Sc Sc Bi Sc O O O O Sc O Bi O Sc O O O O O Sc O", "tags": "01000011111001110101001001000010001001101101101111101111101100010011000011211122222122212221112211222121211111121222211212121221121122211211212111111111111111111111", "positions_angstrom": [[1.488, 1.186, 6.925], [3.687, 1.569, 9.717], [5.208, 3.607, 6.269], [2.001, 6.512, 8.49], [0.108, 1.765, 7.619], [2.524, 10.424, 6.699], [0.581, 3.799, 11.154], [8.705, 2.048, 12.835], [3.473, 3.444, 11.555], [4.084, 1.022, 12.278], [7.393, 2.922, 12.46], [10.142, 4.735, 7.919], [2.964, 9.984, 8.218], [10.172, 8.829, 9.876], [4.511, 9.717, 10.406], [9.647, 2.664, 14.007], [0.076, 7.246, 5.125], [8.075, 8.137, 14.12], [6.92, 10.474, 6.137], [5.49, 9.425, 12.987], [5.449, 0.636, 6.471], [6.545, 5.991, 6.41], [4.165, 4.92, 11.488], [3.738, 6.014, 6.134], [5.057, 3.62, 7.885], [6.587, 3.852, 10.015], [7.717, 6.801, 5.655], [5.443, 2.107, 5.792], [2.614, 6.814, 5.301], [1.752, 9.341, 5.767], [1.996, 7.321, 9.888], [5.653, 4.68, 8.948], [9.348, 0.839, 7.11], [1.266, 7.563, 7.494], [7.838, 9.354, 10.992], [9.539, 5.99, 7.099], [3.376, 6.123, 7.719], [2.986, 9.185, 12.603], [8.851, 5.814, 10.21], [9.103, 8.836, 6.24], [4.302, 9.91, 12.038], [0.238, 1.833, 9.219], [10.342, 3.314, 7.139], [9.514, 1.712, 11.487], [6.912, 4.186, 11.583], [9.23, 7.217, 6.054], [3.212, 1.907, 11.224], [6.154, 5.649, 17.211], [4.514, 5.303, 9.932], [9.09, 4.613, 9.154], [0.369, 2.264, 10.786], [4.172, 0.146, 9.096], [1.598, 8.788, 13.323], [8.098, 5.29, 11.531], [8.198, 7.145, 9.587], [0.912, 7.791, 12.197], [0.603, 7.756, 10.616], [7.96, 9.428, 8.334], [1.668, 1.471, 11.374], [8.292, 0.661, 13.585], [6.523, 4.466, 5.843], [3.907, 4.44, 5.706], [3.986, 0.092, 5.952], [8.501, 8.752, 9.699], [1.427, 7.761, 5.877], [8.323, 10.082, 6.908], [5.593, 4.81, 12.274], [3.109, 5.897, 12.128], [5.176, 6.732, 5.944], [1.083, 5.178, 8.53], [6.45, 5.825, 8.061], [5.37, 0.556, 8.091], [7.625, 2.309, 19.631], [3.069, 10.224, 16.025], [7.902, 4.809, 21.883], [0.577, 9.975, 13.529], [6.095, 10.155, 18.112], [1.091, 6.418, 17.813], [7.903, 8.59, 23.262], [0.907, 7.344, 21.68], [4.402, 4.815, 21.892], [6.153, 5.926, 22.166], [4.4, 8.593, 23.268], [7.259, 1.36, 17.876], [6.153, 0.682, 22.174], [0.902, 4.814, 21.892], [9.652, 2.044, 23.654], [9.654, 1.221, 19.8], [2.651, 2.049, 23.662], [4.402, 3.345, 23.286], [6.152, 2.046, 23.652], [0.947, 7.69, 19.566], [7.827, 7.641, 19.605], [6.132, 6.353, 20.171], [2.652, 9.742, 23.699], [2.652, 4.494, 23.705], [0.901, 5.093, 14.014], [8.529, 3.646, 18.512], [9.649, 4.49, 23.704], [0.905, 10.068, 21.882], [4.395, 2.096, 21.699], [1.001, 8.991, 17.861], [2.651, 7.299, 23.645], [7.5, 6.196, 18.113], [7.901, 2.092, 21.697], [9.629, 6.243, 19.899], [2.936, 3.334, 19.267], [6.201, 6.87, 16.098], [6.084, 8.746, 19.609], [9.588, 5.309, 18.018], [9.605, 4.206, 16.298], [4.39, 7.344, 21.682], [7.893, 8.118, 16.015], [0.904, 8.592, 23.267], [6.154, 9.737, 23.694], [2.652, 0.687, 22.18], [7.902, 10.064, 21.876], [6.124, 0.803, 20.062], [4.411, 0.996, 17.96], [4.401, 10.069, 21.882], [9.853, 10.327, 17.98], [0.902, 3.344, 23.286], [4.497, 2.162, 19.645], [9.654, 7.294, 23.634], [1.057, 2.225, 19.545], [9.652, 5.925, 22.166], [2.652, 5.932, 22.171], [4.471, 7.378, 19.531], [2.72, 8.659, 19.753], [6.155, 4.491, 23.705], [9.731, 8.807, 19.669], [2.678, 0.928, 20.082], [6.15, 7.297, 23.632], [0.904, 2.096, 21.699], [7.902, 3.342, 23.282], [2.688, 6.113, 19.938], [7.955, 9.134, 17.973], [9.651, 9.735, 23.692], [0.647, 4.052, 18.745], [0.615, 3.645, 15.187], [9.654, 0.681, 22.175], [4.618, 5.819, 17.94], [7.901, 7.338, 21.678], [2.504, 4.913, 18.17], [2.745, 10.113, 18.296], [10.118, 0.582, 14.799], [4.469, 8.547, 15.564], [0.591, 7.829, 16.222], [2.323, 3.887, 16.421], [9.473, 1.355, 16.592], [1.838, 7.94, 14.682], [9.746, 9.389, 16.042], [1.213, 5.379, 12.155], [10.308, 6.322, 10.731], [3.382, 1.729, 15.622], [9.389, 6.847, 16.561], [8.077, 2.869, 16.67], [5.992, 3.4, 19.663], [6.479, 4.195, 16.627], [1.442, 1.776, 14.936], [1.154, 0.997, 18.022], [6.252, 9.631, 16.071], [7.458, 9.458, 12.875], [4.369, 8.694, 17.775]]}, "run_times": ["melt and quench of 2 cells with the learned potential PET-MAD, 64 runs (164 atoms): 3,296 to 5,388 s each on 4 vCPUs (AMD EPYC).", "r²SCAN relaxation, 126 runs (164 atoms): 92 to 1,962 s each on 16 vCPUs (AMD EPYC, Intel Xeon).", "HSE06 single point, 4 runs (164 atoms): 405 to 858 s each on 16 vCPUs (AMD EPYC, Intel Xeon)."]}